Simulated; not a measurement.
{"material": "amorphous SiO₂/largely crystalline HfO₂ with an oxide layer of C", "family": "dipole layers between amorphous silica and largely crystalline hafnia", "design": {"dopant": "C", "codopant": null, "share": 50}, "added_cations_1e14_per_cm2": {"C": 7.26}, "method": "Learned potentials made this structure. NEP89 quenched the two films, and PET-MAD relaxed them, and then, with every mass set to 25 u, melted the middle of the stack at 5000 K, held it at 3200 K for 4.5 ps, cooled it to 1400 K in 9 ps and then to 100 K, and relaxed it. r²SCAN at 500 eV (PAW, Γ point, dipole correction) then relaxed it for up to 12 steps, towards 0.12 eV/Å. Atoms tagged 0 stayed where the potentials put them, and those tagged 2 moved as one body. The undoped stacks' and crystalline oxides' values were calculated beforehand in the DFT code, with the same PAW files. A threshold shift is the vacuum step of a blank, which is the same stack with a layer of HfO₂, less this stack's. In trials with C alone, no chain of bonds joined the silica to the hafnia in 12 of 16 cells. The shift of such a cell is that of two separate faces with the oxide between them, and not of a bonded gate stack. About half of the carbon was free CO₂.", "check_against_measurements": "This method missed its check: for six elements, differences between mean shifts were 0.32 V off, where 0.25 was allowed and predicting no change gives 0.44. That supports a large change's direction, and not its size. The other quantities are unchecked. No measured shift was compared for C.", "limits": "There is no silicon channel, gate metal or fixed charge, and the layer was put at the interface by hand. The potentials have no explicit long-range electrostatics. PET-MAD's energies favour large dipoles more than r²SCAN's do, so it probably exaggerates differences between layers. The slab's free faces can set its gap. The melt's height is fixed by an assumed volume for each oxide, which the added thickness mostly repeats.", "note": "This is one small glass. Its step scatters from glass to glass by 0.6 to 1.2 V, depending on the layer, so only the mean of many is a prediction. A state's shares are as the DFT code divides it among the atoms, and another division would give other shares.", "zero_of_the_shifts": "The blank only adds HfO₂ to HfO₂, which should shift nothing, yet its vacuum step lies 0.26 ± 0.05 V from that of the stack with no layer, for an unknown cause. So the zero of these shifts is unsure by about that much, and those from the blank were mostly more negative than the measured ones.", "r2SCAN": {"vacuum_step_hafnia_less_silica_eV": -1.049, "slab_gap_eV": 4.355, "highest_filled_state_shares": {"O": 0.95, "Si": 0.0, "Hf": 0.05, "C": 0.0}, "lowest_empty_state_shares": {"O": 0.4, "Si": 0.0, "Hf": 0.6, "C": 0.0}, "threshold_shift_V": -0.95, "largest_force_left_eV_per_angstrom": 1.242, "dopants": {"C": {"effective_coordination_number": 2.27, "oxygen_bond_angstrom": 1.199, "share_of_its_oxygens_on_Si": 0.11, "share_of_its_oxygens_on_Hf": 0.28}}, "Si_O_Si_bridges": 47, "oxygens_on_one_Si": 2, "O_O_bonds": 0}, "HSE06_on_that_structure": {"vacuum_step_hafnia_less_silica_eV": -1.116, "slab_gap_eV": 5.42}, "structure_from_the_learned_potentials": {"cell_angstrom": [10.5, 10.5, 30.0], "elements": "O O O O Si O O Si O O O Si O O Si O O Si O O O O O O O O O O Si O Si O Si O O Si O Si O O O O Si O Si O O Si O O Si Si Si O O Si O O O O O Si Si O Si Si O Si Si Si O O O O O O O O O O O Hf Hf O Hf Hf O O O O O O O O O O O O O Hf O Hf O Hf O O O Hf O O O O Hf O O O O O Hf O Hf O Hf Hf Hf Hf Hf Hf Hf Hf O O O Hf Hf O O Hf O O O Hf O Hf O C O C O O O O C O C O O C C O O O O C O C O O", "tags": "101111010100111100110011010010011000100010010101010101110000000101001001112111112221212111222121222222121211122211112212112111112122122222221112111111111111111111111111", "positions_angstrom": [[1.201, 1.867, 9.791], [8.316, 8.392, 5.256], [9.788, 5.71, 15.483], [0.779, 0.142, 11.775], [1.175, 1.678, 11.421], [8.734, 4.599, 12.23], [6.318, 6.711, 5.077], [4.095, 2.297, 11.387], [1.421, 1.264, 5.331], [6.526, 0.553, 10.074], [6.534, 1.057, 5.756], [5.37, 5.598, 5.769], [4.593, 9.312, 10.12], [4.477, 5.072, 9.278], [8.979, 7.602, 10.616], [0.047, 2.706, 11.95], [9.181, 1.003, 5.397], [1.27, 0.757, 8.628], [5.287, 0.592, 16.261], [7.996, 2.185, 11.52], [0.269, 9.429, 5.532], [5.67, 9.144, 5.564], [8.093, 7.149, 11.886], [3.254, 7.409, 8.951], [2.613, 5.385, 7.372], [6.396, 5.21, 11.236], [7.86, 4.992, 7.933], [8.038, 2.604, 7.114], [4.829, 5.253, 10.841], [3.978, 0.631, 5.532], [2.709, 4.539, 5.988], [9.272, 6.288, 9.734], [3.662, 8.012, 10.418], [3.137, 3.019, 6.285], [5.168, 0.045, 7.829], [8.206, 8.943, 8.156], [1.188, 9.803, 9.348], [0.126, 0.5, 5.915], [1.202, 4.577, 5.396], [2.591, 0.856, 7.701], [2.652, 1.939, 12.03], [9.595, 8.329, 7.578], [6.825, 8.054, 5.839], [4.282, 6.742, 11.238], [2.78, 1.459, 6.2], [4.158, 1.503, 9.937], [8.992, 4.563, 5.594], [7.536, 5.687, 12.289], [10.44, 6.802, 5.603], [5.425, 1.742, 12.173], [10.389, 5.257, 6.076], [1.036, 9.304, 10.891], [3.793, 6.082, 8.213], [10.347, 8.262, 11.131], [9.338, 3.693, 9.794], [6.802, 1.124, 11.557], [3.939, 5.173, 5.1], [8.042, 10.459, 7.591], [7.034, 8.044, 7.468], [0.086, 0.824, 7.527], [4.993, 6.322, 7.17], [9.786, 8.22, 5.962], [7.77, 4.099, 6.584], [8.194, 8.739, 9.746], [9.235, 4.966, 8.803], [5.062, 0.214, 9.436], [6.305, 4.276, 5.925], [5.329, 0.082, 6.206], [9.154, 3.302, 11.365], [7.97, 1.132, 6.479], [10.423, 5.112, 7.711], [2.4, 8.532, 11.274], [4.958, 1.895, 19.008], [9.761, 5.24, 19.305], [5.772, 7.049, 24.868], [5.228, 3.742, 16.742], [1.86, 7.072, 20.221], [4.755, 3.553, 21.318], [7.13, 6.911, 20.774], [7.015, 5.666, 13.849], [8.535, 1.798, 23.106], [1.815, 8.794, 24.495], [4.401, 0.046, 23.396], [2.128, 4.0, 14.305], [9.649, 3.548, 23.395], [5.925, 5.196, 20.87], [5.813, 5.292, 22.912], [7.207, 3.665, 20.572], [1.831, 0.06, 20.517], [7.493, 8.963, 19.264], [8.214, 7.044, 24.921], [2.962, 0.045, 24.919], [3.286, 5.296, 23.107], [2.382, 6.288, 14.592], [0.522, 7.047, 24.867], [9.68, 0.062, 17.104], [5.772, 3.545, 24.87], [0.564, 8.794, 22.91], [2.963, 3.545, 24.923], [1.814, 5.295, 24.495], [8.214, 0.045, 24.919], [7.067, 8.794, 24.496], [4.522, 6.855, 21.244], [1.815, 1.793, 24.495], [9.949, 7.05, 21.274], [0.563, 5.296, 22.909], [2.42, 2.825, 17.616], [0.928, 1.834, 20.82], [7.622, 3.793, 17.695], [3.286, 1.797, 23.106], [8.537, 8.795, 23.106], [8.534, 5.296, 23.105], [8.715, 0.051, 19.636], [10.081, 1.808, 19.317], [5.194, 5.646, 18.94], [9.903, 0.034, 21.305], [8.213, 3.547, 24.922], [5.813, 1.787, 22.913], [3.732, 7.024, 19.418], [0.562, 1.786, 22.911], [8.649, 7.232, 19.471], [7.235, 0.172, 21.033], [7.065, 1.794, 24.497], [6.024, 8.978, 20.757], [0.623, 5.228, 20.795], [0.824, 8.877, 20.812], [8.762, 3.398, 19.366], [6.356, 5.338, 17.242], [4.4, 3.547, 23.399], [5.852, 1.77, 20.735], [2.963, 7.045, 24.92], [5.814, 8.793, 22.912], [4.654, 8.666, 19.316], [9.651, 0.046, 23.394], [7.066, 5.295, 24.497], [3.286, 8.795, 23.106], [0.522, 3.547, 24.865], [4.401, 7.047, 23.396], [5.773, 0.046, 24.868], [0.522, 0.046, 24.867], [10.022, 8.855, 19.322], [6.121, 2.195, 17.474], [2.617, 5.094, 18.035], [9.651, 7.046, 23.394], [5.899, 6.41, 15.607], [6.149, 6.613, 14.348], [7.814, 6.518, 17.878], [10.107, 0.935, 16.459], [6.232, 10.351, 14.396], [0.078, 7.275, 16.998], [7.554, 1.609, 18.968], [4.151, 3.921, 11.477], [7.426, 10.03, 13.731], [3.062, 7.668, 17.241], [10.163, 6.496, 16.242], [8.337, 9.492, 14.263], [2.51, 9.372, 15.778], [2.794, 8.532, 16.5], [2.258, 5.142, 14.434], [4.762, 0.074, 21.3], [0.04, 1.804, 15.838], [9.861, 3.55, 21.289], [1.781, 3.624, 20.464], [6.313, 0.564, 15.526], [7.33, 1.249, 15.815], [2.554, 3.941, 17.839], [7.326, 10.335, 12.455], [5.704, 7.497, 13.664]]}, "structure_after_r2SCAN": {"cell_angstrom": [10.5, 10.5, 30.0], "elements": "O O O O Si O O Si O O O Si O O Si O O Si O O O O O O O O O O Si O Si O Si O O Si O Si O O O O Si O Si O O Si O O Si Si Si O O Si O O O O O Si Si O Si Si O Si Si Si O O O O O O O O O O O Hf Hf O Hf Hf O O O O O O O O O O O O O Hf O Hf O Hf O O O Hf O O O O Hf O O O O O Hf O Hf O Hf Hf Hf Hf Hf Hf Hf Hf O O O Hf Hf O O Hf O O O Hf O Hf O C O C O O O O C O C O O C C O O O O C O C O O", "tags": "101111010100111100110011010010011000100010010101010101110000000101001001112111112221212111222121222222121211122211112212112111112122122222221112111111111111111111111111", "positions_angstrom": [[1.193, 1.866, 9.791], [8.316, 8.392, 5.256], [9.624, 6.68, 14.812], [0.803, 0.143, 11.78], [1.179, 1.683, 11.422], [8.732, 4.6, 12.253], [6.318, 6.711, 5.077], [4.111, 2.294, 11.382], [1.421, 1.264, 5.331], [6.536, 0.541, 10.067], [6.534, 1.057, 5.756], [5.37, 5.598, 5.769], [4.606, 9.306, 10.116], [4.494, 5.078, 9.271], [8.996, 7.611, 10.603], [0.049, 2.708, 11.956], [9.181, 1.003, 5.397], [1.27, 0.757, 8.628], [5.585, 0.899, 16.302], [7.992, 2.205, 11.492], [0.269, 9.429, 5.532], [5.67, 9.144, 5.564], [8.117, 7.161, 11.873], [3.26, 7.403, 8.961], [2.613, 5.385, 7.372], [6.43, 5.217, 11.206], [7.86, 4.992, 7.933], [8.038, 2.604, 7.114], [4.859, 5.253, 10.828], [3.978, 0.631, 5.532], [2.709, 4.539, 5.988], [9.271, 6.296, 9.72], [3.68, 8.007, 10.424], [3.137, 3.019, 6.285], [5.168, 0.045, 7.829], [8.206, 8.943, 8.156], [1.209, 9.806, 9.352], [0.126, 0.5, 5.915], [1.202, 4.577, 5.396], [2.591, 0.856, 7.701], [2.658, 1.964, 12.017], [9.595, 8.329, 7.578], [6.825, 8.054, 5.839], [4.308, 6.736, 11.238], [2.78, 1.459, 6.2], [4.165, 1.494, 9.936], [8.992, 4.563, 5.594], [7.549, 5.708, 12.277], [10.44, 6.802, 5.603], [5.435, 1.722, 12.164], [10.389, 5.257, 6.076], [1.06, 9.306, 10.894], [3.793, 6.082, 8.213], [10.37, 8.261, 11.113], [9.35, 3.708, 9.806], [6.818, 1.125, 11.544], [3.939, 5.173, 5.1], [8.042, 10.459, 7.591], [7.034, 8.044, 7.468], [0.086, 0.824, 7.527], [4.993, 6.322, 7.17], [9.786, 8.22, 5.962], [7.77, 4.099, 6.584], [8.204, 8.75, 9.745], [9.235, 4.966, 8.803], [5.07, 0.208, 9.436], [6.305, 4.276, 5.925], [5.329, 0.082, 6.206], [9.158, 3.314, 11.374], [7.97, 1.132, 6.479], [10.423, 5.112, 7.711], [2.42, 8.529, 11.282], [5.35, 2.315, 18.906], [10.184, 5.54, 19.214], [6.212, 7.354, 24.768], [5.66, 4.132, 16.614], [2.285, 7.382, 20.129], [5.179, 3.862, 21.224], [7.573, 7.172, 20.677], [6.99, 5.772, 13.82], [8.974, 2.102, 23.005], [2.254, 9.099, 24.394], [4.841, 0.351, 23.295], [2.767, 4.026, 14.386], [10.088, 3.852, 23.294], [6.353, 5.495, 20.774], [6.253, 5.597, 22.812], [7.643, 3.98, 20.495], [2.238, 0.364, 20.405], [7.902, 9.242, 19.206], [8.654, 7.348, 24.82], [3.402, 0.35, 24.818], [3.726, 5.601, 23.006], [2.663, 6.337, 14.614], [0.961, 7.352, 24.766], [9.506, 0.221, 17.126], [6.212, 3.85, 24.769], [1.004, 9.098, 22.809], [3.402, 3.85, 24.822], [2.254, 5.6, 24.394], [8.653, 0.35, 24.818], [7.506, 9.099, 24.395], [4.954, 7.18, 21.14], [2.255, 2.098, 24.394], [10.382, 7.355, 21.168], [1.003, 5.601, 22.808], [2.779, 3.153, 17.516], [1.325, 2.128, 20.707], [8.029, 4.138, 17.62], [3.725, 2.102, 23.005], [8.976, 9.1, 23.005], [8.974, 5.601, 23.004], [9.102, 0.352, 19.538], [10.484, 2.092, 19.19], [5.652, 5.984, 18.84], [10.314, 0.333, 21.192], [8.653, 3.852, 24.822], [6.252, 2.092, 22.812], [4.156, 7.33, 19.322], [1.002, 2.091, 22.81], [9.075, 7.528, 19.383], [7.64, 0.482, 20.928], [7.505, 2.098, 24.396], [6.423, 9.287, 20.66], [1.052, 5.53, 20.694], [1.235, 9.186, 20.704], [9.181, 3.698, 19.274], [6.8, 5.71, 17.157], [4.84, 3.851, 23.298], [6.253, 2.088, 20.627], [3.402, 7.35, 24.819], [6.253, 9.098, 22.812], [5.071, 8.968, 19.196], [10.091, 0.351, 23.293], [7.505, 5.6, 24.396], [3.725, 9.1, 23.005], [0.962, 3.852, 24.764], [4.84, 7.352, 23.295], [6.212, 0.351, 24.768], [0.961, 0.35, 24.766], [10.444, 9.147, 19.196], [6.508, 2.576, 17.38], [3.057, 5.393, 18.059], [10.091, 7.351, 23.293], [6.215, 6.836, 15.582], [6.288, 6.855, 14.297], [8.303, 6.868, 17.726], [10.048, 0.812, 16.293], [6.402, 10.532, 14.432], [0.298, 8.221, 16.077], [7.93, 1.93, 18.877], [4.194, 3.915, 11.462], [7.546, 10.154, 13.73], [3.486, 7.914, 17.109], [10.196, 7.459, 15.446], [8.485, 9.648, 14.252], [3.251, 9.425, 15.368], [3.382, 8.683, 16.23], [2.723, 5.179, 14.495], [5.174, 0.386, 21.183], [0.102, 1.387, 15.468], [10.291, 3.842, 21.179], [2.193, 3.912, 20.357], [6.54, 0.848, 15.486], [7.556, 1.587, 15.609], [2.956, 4.249, 17.814], [7.39, 10.363, 12.442], [5.813, 7.688, 13.567]]}, "run_times": ["melt and quench of 2 cells with the learned potential PET-MAD, 64 runs (168 atoms): 2,936 to 5,599 s each on 4 vCPUs (AMD EPYC).", "r²SCAN relaxation, 125 runs (168 atoms): 223 to 1,000 s each on 16 vCPUs (AMD EPYC, Intel Xeon).", "HSE06 single point, 3 runs (168 atoms): 396 to 629 s each on 16 vCPUs (AMD EPYC).", "r²SCAN relaxation (168 atoms): 431 s on 16 vCPUs (AMD EPYC)."]}